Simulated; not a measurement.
{"formula": "Tl3VS4", "space_group": "I-43m", "property": "relaxed structure and ground state", "method": {"name": "B3LYP", "program": "dft", "in_general": "The crystal is relaxed with density functional theory in a plane-wave PAW code, using B3LYP, a hybrid functional that was fitted to molecules, with a fifth of exact exchange, with spin. DFT starts from a learned potential's guess (PET-MAD or PET-OMat) where that lies near the starting structure, and from the starting structure too where the guess goes far. A few collinear magnetic orders are tried wherever a moment survives, and the relaxation keeps the starting symmetry unless such an order lowers it. All this is at 0 K, for perfectly ordered crystals, without zero-point energy, spin–orbit coupling, a Hubbard U or long-range dispersion forces. Here r²SCAN relaxes each crystal first and searches its magnetic orders. B3LYP then relaxes it again on a coarser k-mesh, and its energy is corrected to the usual mesh by the change that r²SCAN shows between the two. In HSE06, where we tested it, that leaves an error of about 2 meV per atom in an insulator, and up to 20 in a metal. Where both functionals give a crystal no moments and a gap of over 0.15 eV, and r²SCAN shows that the coarser mesh displaces its structure, that is corrected in the same way.", "caveats": ["Spin–orbit coupling, which is left out, may narrow this gap. In our tests on 202 insulators with thallium, pooled over methods from PBE and r²SCAN to hybrids and G₀W₀, it took 0.15 eV off the gap in the median, and up to 1.0."]}, "values": {"volume_Å3_per_atom": 30.28, "density_g_per_cm3": 5.43, "band_gap_eV": 3.26, "least_direct_gap_eV": 3.31, "magnetic_order": "none"}, "structure": {"cell": {"a": 7.854}, "sites": [["Tl", "6b", 0, 0.5, 0.5], ["V", "2a", 0, 0, 0], ["S", "8c", 0.1586, 0.1586, 0.1586]], "relaxed_in": "B3LYP", "starting_structure": "a measured one from the Crystallography Open Database", "before_relaxation": {"space_group": "I-43m", "cell": {"a": 7.504}, "sites": [["Tl", "6b", 0, 0.5, 0.5], ["V", "2a", 0, 0, 0], ["S", "8c", 0.167, 0.167, 0.167]]}}, "measured": ["Measured at an unlisted temperature: a = 7.504 Å (Comptes Rendus Hebdomadaires des Seances de l'Academie des Sciences, Serie C, Sciences Chimiques 287, 47, 1978; COD 1530958). The relaxed volume is 14.7% larger. In the measured cell, the relaxed fractional coordinates put every atom within 0.11 Å of its measured place."], "notes_on_the_results": {"notes": ["Relaxed Tl₃VS₄: space group I-43m, 8 atoms in the primitive cell, 30.28 Å³ per atom, 5.43 g/cm³", "Neighbours: Tl has 4 S at 3.21 Å [TlS₄, with angles of 67 and 134°]. V has 4 S at 2.16 Å [VS₄ tetrahedron]. S has 1 V at 2.16 Å and 3 Tl at 3.21 Å. The shortest Tl–Tl distance is 3.93 Å and Tl–V 3.93 Å.", "Formation energy: −0.801 eV per atom, from hcp Tl (space group P6_3/mmc), bcc V (space group Im-3m) and orthorhombic S₈ (space group Fddd).", "Magnetism: no moments.", "r²SCAN had relaxed the crystal to 27.33 Å³ per atom.", "Band gap (B3LYP): 3.26 eV, indirect, from H to N. The least direct gap is 3.31 eV, at N. Spin–orbit coupling, which is left out, may narrow this gap. In our tests on 202 insulators with thallium, pooled over methods from PBE and r²SCAN to hybrids and G₀W₀, it took 0.15 eV off the gap in the median, and up to 1.0. On this structure r²SCAN's gap is 2.21 eV, and its least direct gap is 2.25 eV."]}, "run_times": {"this_calculation": ["r²SCAN single point, 3 runs (8 atoms): from 4 s (3×3×3 k-mesh) to 10 s (4×4×4 k-mesh, spin-polarised) on 4 vCPUs (AMD EPYC), summing to 20 s.", "r²SCAN relaxation, 2 runs (8 atoms): 7 s (4×4×4 k-mesh, 5 steps) and 7 s (6×6×6 k-mesh, 2 steps) on 4 vCPUs (AMD EPYC).", "B3LYP relaxation (8 atoms, 3×3×3 k-mesh, 5 steps): 60 s on 16 vCPUs (Intel Xeon).", "r²SCAN single point with band energies, 2 runs (8 atoms, 32 k-points): 4 s (bands at 7 k-points) and 6 s (bands at 19 k-points) on 4 vCPUs (AMD EPYC).", "B3LYP single point (8 atoms, 32 k-points): 9 s on 16 vCPUs (AMD EPYC).", "Together these used 21 vCPU-minutes."]}}